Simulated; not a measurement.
{"formula": "Cu2AlBS4", "space_group": "I-4", "property": "point defect", "of": {"defect": "Cu vacancy", "site": ["Cu", "2c", 0, 0.5, 0.25]}, "method": {"name": "DD-RSH-CAM supercell at one k-point, with the atoms held where r²SCAN left them after a search in PBEsol, and corrected for its size", "program": "VASP 6.6.1, with our DFT code for the band gap and the permittivities, and pydefect 0.10.1 for the correction", "known_error": "This sort of defect wasn't checked systematically, but donors' levels deeper than 0.1 eV were 0.4 eV from measured ones on average, and anion vacancies' 0.2 eV."}, "notes": ["Charges from +1 to −1 were calculated, in a supercell of 48 atoms whose images lie 9.5 Å apart. There, at one mean-value k-point, away from Γ, VASP relaxed seven defect structures with PBEsol, and then, with r²SCAN, the best at each charge that the defect held. A relaxation stops, often at its first step in the second functional, once it is predicted to gain under 4 meV more in the first or 8 meV in the second, and that gain is counted. One that runs out of steps may have up to 50 meV left. The size correction (after Kumagai and Oba) uses a static permittivity of 8.5. Of two sites it is on the one that is lowest at a charge of −1, by 0.09 eV in PBEsol. Its other charges were started only there, and on another site its levels may differ.", "The remaining notes are on the crystal's structure and ground state.", "r²SCAN puts Cu's and Ag's filled d levels too high, so such a compound's gap is typically 0.6 to 1.1 eV too narrow, and can close."], "structure": {"cell": {"a": 5.122, "c": 9.85}, "sites": [["Cu", "2a", 0, 0, 0], ["Cu", "2c", 0, 0.5, 0.25], ["Al", "2b", 0, 0, 0.5], ["B", "2d", 0, 0.5, 0.75], ["S", "8g", 0.2192, 0.2794, 0.6362]], "relaxed_in": "r²SCAN", "starting_structure": "a calculated one, made by putting other elements into a structure from the Materials Project or the Crystallography Open Database and relaxing it with the learned potential PET-OMat"}, "values": {"host_band_gap_eV": 3.57, "stable_charges": [0, -1], "transition_levels": [{"charges": "0/-1", "above_valence_band_eV": 0.9, "below_conduction_band_eV": 2.67}]}, "ground_state": {"method": "r²SCAN", "program": "our DFT code", "energy_above_hull_meV_per_atom": 12, "magnetic_order": "none"}, "notes_on_the_results": {"notes": ["VASP then ran DD-RSH-CAM on two of the defect's structures and on the perfect cell, with the atoms held. Those are the states that were stable in r²SCAN or might become so, and the hybrid hasn't tested any other charge. The valence-band top is the perfect cell's highest level, moved by r²SCAN's step from its k-point to the true top, and the gap of 3.6 eV is DD-RSH-CAM's by our DFT code. DD-RSH-CAM's share of exact exchange falls from 100% at short range to 15% at long range, which is the inverse of the crystal's electronic permittivity, and is half way between at 0.4 Å. In our tests DD-RSH-CAM gives Cu₂O its measured gap, but makes those of CuCl, CuBr and CuI 0.5 to 0.8 eV too wide.", "As the Fermi level rises through the gap, the defect's charge goes from 0 to −1. (0/−1) lies 0.90 eV above the valence-band top and 2.67 eV below the conduction-band bottom. No positive state was found to be stable in the gap.", "Counting from the valence-band top, the study from r²SCAN's energies, in HSE06's gap of 3.0 eV, has (0/−1) shallow, about 0.19 eV from the valence-band top by a hydrogen-like model.", "At a charge of −1, its 4 nearest S (at first 2.32 Å away) move by under 0.05 Å on average. At a charge of 0, with one unpaired electron and 83% of the atoms' spin on one Cu, its 4 nearest S (at first 2.32 Å away) move by under 0.05 Å on average."]}, "run_times": {"this_property": ["Our DFT code, r²SCAN DFPT permittivity and Born charges with their ground state (8 atoms, 128 k-points, further k-points of its own for the field's response): 10 s on 16 vCPUs (AMD EPYC).", "Our DFT code, RPA@r²SCAN dielectric matrix at one q-point with its ground state (8 atoms, 9 k-points, 1,160 empty bands, 150 eV screening cutoff): 27 s on 16 vCPUs (AMD EPYC).", "Our DFT code, DD-RSH-CAM single point (8 atoms, 75 k-points): 25 s on 16 vCPUs (AMD EPYC).", "Our DFT code, DD-RSH-CAM's screened stand-in single point with band energies (8 atoms, 75 k-points, bands at 4 k-points): 46 s on 16 vCPUs (AMD EPYC).", "Our DFT code, r²SCAN single point (8 atoms, 75 k-points): 6 s on 4 vCPUs (AMD EPYC).", "Our DFT code, HSE06 single point with band energies (8 atoms, 75 k-points, bands at 4 k-points): 32 s on 16 vCPUs (AMD EPYC).", "Our DFT code, r²SCAN single point with band energies (8 atoms, 128 k-points, bands at 4 k-points): 6 s on 4 vCPUs (AMD EPYC).", "Our DFT code, r²SCAN DFPT Γ-point phonons, permittivity and Born charges with their ground state (8 atoms, 128 k-points, further k-points of its own for the field's response): 17 s on 16 vCPUs (AMD EPYC).", "pydefect, finite-size charge corrections, 7 runs: 2 to 3 s each on 4 vCPUs (AMD EPYC), summing to 17 s.", "Its runs, timed or not, include those on the perfect crystal, and the semilocal search for the defect's structures."]}}